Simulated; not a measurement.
{"formula": "PbAt2", "space_group": "P6_3mc", "property": "refractive index and optical absorption", "method": {"name": "r²SCAN+rVV10 by independent particles, moved to HSE06's gap, without excitons, local fields, phonons or spin–orbit coupling", "program": "dft", "known_error": "In our test on PbTe, whose gap spin–orbit coupling nearly closes, this method falsely made it a solar cell of 28% efficiency."}, "notes": ["Local fields would lower the index and the absorption most for light polarised perpendicular to its layers. In our tests on four layered semiconductors, that index less the one within the layers was 0.2 to 0.6 too high, so a large birefringence may be half the real one, and a small one many times too small or of the wrong sign. If p, d or f levels of Pb and At form a band edge, spin–orbit coupling mixes them, which can shrink the spread between polarisations.", "The onsets share the error of HSE06's gap. In our tests on ten halides of Tl or Pb, HSE06 without spin–orbit coupling missed the measured gap by 0.3 eV on average, either way.", "In our tests on five halides of Tl or Pb, HSE06's gap with the coupling was 0.4 to 1.0 eV narrower than the measured one.", "The remaining notes are on the crystal's structure and ground state.", "Nearly all the compounds of At from which the hull is built are copies of like elements' compounds, so a missing competing phase is likelier than usual.", "Spin–orbit coupling, left out unless a result names it, is strong in At. In our r²SCAN tests it raised four astatides' formation energies by 0.2 eV per At atom, lowered KAtF₄'s by as much, and narrowed the astatides' gaps by up to 0.9 eV.", "The ground state's two gaps alone don't show whether spin–orbit coupling has inverted the bands.", "Without spin–orbit coupling, the gap in r²SCAN+rVV10 of a compound of Pb, Bi or Po can be far wider than the real one, as it is in PbTe and Bi₂Te₃.", "With spin–orbit coupling a gap in r²SCAN+rVV10 is usually too narrow, unless the bands are inverted, so it needn't be nearer the real one than the gap without."], "caution": "Some of these results are doubtful; see the notes after them.", "values": {"refractive_index_at_long_wavelengths": 2.74, "electronic_permittivity": 7.51, "refractive_index_at_589_nm": 3.11, "refractive_index_at_589_nm_by_polarisation": {"across c": 3.1, "along c": 3.14}, "birefringence_at_long_wavelengths": 0.01, "birefringence_at_589_nm": 0.044, "abbe_number": null, "onset_of_direct_absorption_at_1_per_μm_eV": 2.5, "onset_above_band_gap_eV": 0.39, "onset_of_direct_absorption_at_10_per_μm_eV": 2.96, "direct_absorption_at_589_nm_per_μm": 0.086, "efficiency_of_an_ideal_solar_cell_0.5_μm_thick_by_direct_absorption_percent": 13.1}, "structure": {"cell": {"a": 4.607, "c": 14.537}, "sites": [["Pb", "2b", "1/3", "2/3", 0], ["At", "2a", 0, 0, 0.1358], ["At", "2b", "1/3", "2/3", 0.3642]], "relaxed_in": "r²SCAN+rVV10", "starting_structure": "a guess, made by putting other elements into another crystal's structure, with its cell estimated from like compounds, by learned potentials and a fit to DFT's volumes"}, "ground_state": {"method": "r²SCAN+rVV10", "program": "dft", "energy_above_hull_meV_per_atom": 0, "magnetic_order": "none"}, "notes_on_the_results": {"notes": ["Spin–orbit coupling takes much of HSE06's gap, so this spectrum, which lacks it, may be far from the real one.", "Every transition is moved up by 0.25 eV, which makes the least direct gap 2.10 eV, as in HSE06. That is also its band gap.", "The transition across r²SCAN+rVV10's least direct gap, at Γ, is allowed: its Kane energy 2|p|²/m is 1.33 eV, as a mean over polarisations (0.00 across c and 4.0 along c).", "Direct absorption that is under 1 per μm, but can still matter in a thick piece, begins at the least direct gap of 2.10 eV.", "Some polarisation reaches 1 per μm at 2.18 eV, and at 2.75 eV all of them do, a spread of 0.57 eV. By axis, it is first reached at 2.75 eV across c and 2.18 eV along c.", "Up to 9 eV, the mean ε₂, smoothed by 0.1 eV, has peaks of 18 at 3.8 eV, 19 at 4.4 eV, 1.7 at 6.8 eV and 4.4 at 7.9 eV.", "Light of 589 nm lies above the direct gap, so the index there is the real part of a complex one, which we haven't tested and which can change fast with the wavelength. The mean index rises by 0.3749 from 656 to 486 nm, for an Abbe number of 5.6, which doesn't count, since the crystal absorbs at or near those wavelengths.", "Sunlight (AM1.5G) offers 12.4 mA/cm² above the band gap of 2.10 eV, of which a film 500 nm thick on a mirror, with no reflection at its front, absorbs 7.9. With only the radiative loss of a perfect absorber with that gap, a film's efficiency would be 13.1%.", "Spin–orbit coupling, which is left out, narrows the least direct gap by 1.35 eV, and may move the onsets by as much. The absorption at 589 nm could then be much stronger. A solar cell's efficiency could be far from this one.", "Spin–orbit coupling may invert these bands, which would make this spectrum's edge false."]}, "run_times": {"this_property": ["HSE06 single point with band energies (6 atoms, 50 k-points, bands at 2 k-points): 2.1 min on 16 vCPUs (Intel Xeon).", "r²SCAN+rVV10 single point with independent-particle optics, 2 runs (6 atoms, 72 k-points): 33 s (1 k-point for the optics, 15 empty bands) and 6.6 min (45 empty bands, k·p interpolation between the k-points) on 4 vCPUs (Intel Xeon).", "Together these used 62 vCPU-minutes."]}}